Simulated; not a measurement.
{"series": "decomposition of an adsorbed fragment, as the crystal changes (reaction: Al(CH₃)₂* → AlCH₃* + CH₃*; face: (001)-2×1; cover of the other sites: none; site: the two atoms of one dimer; other atom's group: CH₃)", "what_changes": "the crystal", "about": "These values are gathered from the members' own records, and the series may have further members that aren't given here. A pair of members is compared in the methods that have both. The methods disagree on it if two put it in opposite orders, each by more than any stated margin, and it's otherwise too close to tell if one is within that margin. Signs are counted likewise. A percentage is null where the mean size is within the margin. Agreement between methods doesn't show that they're right.", "quantities": [{"quantity": "the barrier from the lowest earlier minimum on the surface to the saddle, in eV", "methods_and_checks": ["Plane-wave PAW DFT on slabs in the DFT code, with no zero-point terms. A learned potential proposed the structures, r²SCAN+rVV10 converged them, and any other method is a single point on those. This sort of step missed our check against measurements. Against a barrier that we estimated from the measured lifetime of SiH₃ on Si(001) and an assumed prefactor, with zero-point terms added and the lowest of our mechanisms, r²SCAN+rVV10 was 0.34 eV too low (36% of its size). On the same structures the error was 0.34 eV (37%) in HSE06-D3(BJ), 0.53 eV (56%) in rev-vdW-DF2, 0.40 eV (43%) in RPBE. RPBE has no dispersion term, so can put a state that dispersion binds, as it does a large adsorbed molecule, far too high. The methods' agreement is therefore also counted without it."], "members": [{"member": "Ge, at the two atoms of one dimer (Ge–Al(CH₃)₂ and Ge–CH₃)", "note": "Its own record lists a doubt.", "r²SCAN+rVV10": 0.61, "HSE06-D3(BJ)": 0.62, "rev-vdW-DF2": 0.63, "RPBE": 0.82}, {"member": "Si, at the two atoms of one dimer (Si–Al(CH₃)₂ and Si–CH₃)", "note": "Its own record lists a doubt.", "r²SCAN+rVV10": 0.3, "HSE06-D3(BJ)": 0.26, "rev-vdW-DF2": 0.3, "RPBE": 0.41}], "agreement": {"margin": 0.03, "all methods but RPBE": {"on_each_member's_sign": {"agree": 2, "disagree": 0}, "on_each_pair's_order": {"agree": 1, "disagree": 0}}, "all methods": {"on_each_member's_sign": {"agree": 2, "disagree": 0}, "on_each_pair's_order": {"agree": 1, "disagree": 0}}, "HSE06-D3(BJ) against r²SCAN+rVV10": {"on_each_member's_sign": {"agree": 2, "disagree": 0}, "on_each_pair's_order": {"agree": 1, "disagree": 0}, "mean_difference": -0.015, "mean_absolute_difference_as_percent_of_the_mean_size": 5.5, "mean_absolute_difference_in_changes_between_members_as_percent_of_their_mean_size": 16.1}, "rev-vdW-DF2 against r²SCAN+rVV10": {"on_each_member's_sign": {"agree": 2, "disagree": 0}, "on_each_pair's_order": {"agree": 1, "disagree": 0}, "mean_difference": 0.01, "mean_absolute_difference_as_percent_of_the_mean_size": 2.2, "mean_absolute_difference_in_changes_between_members_as_percent_of_their_mean_size": 6.5}, "RPBE against r²SCAN+rVV10": {"on_each_member's_sign": {"agree": 2, "disagree": 0}, "on_each_pair's_order": {"agree": 1, "disagree": 0}, "mean_difference": 0.16, "mean_absolute_difference_as_percent_of_the_mean_size": 35.2, "mean_absolute_difference_in_changes_between_members_as_percent_of_their_mean_size": 32.3}}}, {"quantity": "the largest rise on the whole way from the reactants to the products, any desorption included, in eV", "methods_and_checks": ["Plane-wave PAW DFT on slabs in the DFT code, with no zero-point terms. A learned potential proposed the structures, r²SCAN+rVV10 converged them, and any other method is a single point on those. This sort of step missed our check against measurements. Against a barrier that we estimated from the measured lifetime of SiH₃ on Si(001) and an assumed prefactor, with zero-point terms added and the lowest of our mechanisms, r²SCAN+rVV10 was 0.34 eV too low (36% of its size). On the same structures the error was 0.34 eV (37%) in HSE06-D3(BJ), 0.53 eV (56%) in rev-vdW-DF2, 0.40 eV (43%) in RPBE. RPBE has no dispersion term, so can put a state that dispersion binds, as it does a large adsorbed molecule, far too high. The methods' agreement is therefore also counted without it."], "members": [{"member": "Ge, at the two atoms of one dimer (Ge–Al(CH₃)₂ and Ge–CH₃)", "note": "Its own record lists a doubt.", "r²SCAN+rVV10": 0.61, "HSE06-D3(BJ)": 0.62, "rev-vdW-DF2": 0.63, "RPBE": 0.82}, {"member": "Si, at the two atoms of one dimer (Si–Al(CH₃)₂ and Si–CH₃)", "note": "Its own record lists a doubt.", "r²SCAN+rVV10": 0.3, "HSE06-D3(BJ)": 0.26, "rev-vdW-DF2": 0.3, "RPBE": 0.41}], "agreement": {"margin": 0.03, "all methods but RPBE": {"on_each_member's_sign": {"agree": 2, "disagree": 0}, "on_each_pair's_order": {"agree": 1, "disagree": 0}}, "all methods": {"on_each_member's_sign": {"agree": 2, "disagree": 0}, "on_each_pair's_order": {"agree": 1, "disagree": 0}}, "HSE06-D3(BJ) against r²SCAN+rVV10": {"on_each_member's_sign": {"agree": 2, "disagree": 0}, "on_each_pair's_order": {"agree": 1, "disagree": 0}, "mean_difference": -0.015, "mean_absolute_difference_as_percent_of_the_mean_size": 5.5, "mean_absolute_difference_in_changes_between_members_as_percent_of_their_mean_size": 16.1}, "rev-vdW-DF2 against r²SCAN+rVV10": {"on_each_member's_sign": {"agree": 2, "disagree": 0}, "on_each_pair's_order": {"agree": 1, "disagree": 0}, "mean_difference": 0.01, "mean_absolute_difference_as_percent_of_the_mean_size": 2.2, "mean_absolute_difference_in_changes_between_members_as_percent_of_their_mean_size": 6.5}, "RPBE against r²SCAN+rVV10": {"on_each_member's_sign": {"agree": 2, "disagree": 0}, "on_each_pair's_order": {"agree": 1, "disagree": 0}, "mean_difference": 0.16, "mean_absolute_difference_as_percent_of_the_mean_size": 35.2, "mean_absolute_difference_in_changes_between_members_as_percent_of_their_mean_size": 32.3}}}, {"quantity": "the reaction energy, in eV", "methods_and_checks": ["Plane-wave PAW DFT on slabs in the DFT code, with no zero-point terms. A learned potential proposed the structures, r²SCAN+rVV10 converged them, and any other method is a single point on those. This sort of step missed our check against measurements. Against a barrier that we estimated from the measured lifetime of SiH₃ on Si(001) and an assumed prefactor, with zero-point terms added and the lowest of our mechanisms, r²SCAN+rVV10 was 0.34 eV too low (36% of its size). On the same structures the error was 0.34 eV (37%) in HSE06-D3(BJ), 0.53 eV (56%) in rev-vdW-DF2, 0.40 eV (43%) in RPBE. RPBE has no dispersion term, so can put a state that dispersion binds, as it does a large adsorbed molecule, far too high. The methods' agreement is therefore also counted without it."], "members": [{"member": "Ge, at the two atoms of one dimer (Ge–Al(CH₃)₂ and Ge–CH₃)", "note": "Its own record lists a doubt.", "r²SCAN+rVV10": -0.59, "HSE06-D3(BJ)": -0.6, "rev-vdW-DF2": -0.38, "RPBE": -0.3}, {"member": "Si, at the two atoms of one dimer (Si–Al(CH₃)₂ and Si–CH₃)", "note": "Its own record lists a doubt.", "r²SCAN+rVV10": -1.24, "HSE06-D3(BJ)": -1.25, "rev-vdW-DF2": -1.11, "RPBE": -1.04}], "agreement": {"margin": 0.03, "all methods but RPBE": {"on_each_member's_sign": {"agree": 2, "disagree": 0}, "on_each_pair's_order": {"agree": 1, "disagree": 0}}, "all methods": {"on_each_member's_sign": {"agree": 2, "disagree": 0}, "on_each_pair's_order": {"agree": 1, "disagree": 0}}, "HSE06-D3(BJ) against r²SCAN+rVV10": {"on_each_member's_sign": {"agree": 2, "disagree": 0}, "on_each_pair's_order": {"agree": 1, "disagree": 0}, "mean_difference": -0.01, "mean_absolute_difference_as_percent_of_the_mean_size": 1.1, "mean_absolute_difference_in_changes_between_members_as_percent_of_their_mean_size": 0.0}, "rev-vdW-DF2 against r²SCAN+rVV10": {"on_each_member's_sign": {"agree": 2, "disagree": 0}, "on_each_pair's_order": {"agree": 1, "disagree": 0}, "mean_difference": 0.17, "mean_absolute_difference_as_percent_of_the_mean_size": 18.6, "mean_absolute_difference_in_changes_between_members_as_percent_of_their_mean_size": 12.3}, "RPBE against r²SCAN+rVV10": {"on_each_member's_sign": {"agree": 2, "disagree": 0}, "on_each_pair's_order": {"agree": 1, "disagree": 0}, "mean_difference": 0.245, "mean_absolute_difference_as_percent_of_the_mean_size": 26.8, "mean_absolute_difference_in_changes_between_members_as_percent_of_their_mean_size": 13.8}}}]}